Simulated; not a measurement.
{"formula": "Ba2TiSi2O8", "space_group": "P4bm", "property": "vacancy", "of": {"defect": "Si vacancy", "charge": 0}, "method": {"name": "r²SCAN supercell, relaxed in a fixed cell", "program": "dft", "known_error": "In 25 pure metals the vacancy's energy was 0.3 eV from the measured one on average and up to 1.1 eV off, and five vacancies other than O's in compounds with a gap were 0.2 to 1.1 eV too low; no alloy or metallic compound was checked, and of magnetic compounds only two oxides, whose O vacancies were 0.3 and 0.9 eV too high."}, "notes": ["Those differ slightly, which adds to the error of any difference between the runs, and can by itself fail a check.", "It is in a supercell of 78 atoms that repeats every 10.0 Å.", "In the compound the chemical potential of Si is at most its element's, and wherever it is lower, the vacancy costs less by as much.", "Only the neutral defect was calculated, though in a crystal with a gap a charged one may cost less.", "The remaining notes are on the crystal's structure and ground state.", "In a wide-gap oxide of Ti, V, Nb, Ta, Mo or W, the gap in r²SCAN is typically 0 to 15% below the measured edge of absorption, by our tests."], "caution": "Some of these results are doubtful; see the notes after them.", "values": {"formation_energy_with_its_atom_put_in_its_element_eV": 12.05, "the_same_with_no_atom_moved_eV": 15.64, "element_as": "Si (space group Fd-3m)", "change_of_net_moment_muB": 2.0}, "structure": {"cell": {"a": 8.552, "c": 5.214}, "sites": [["Ba", "4c", 0.1731, 0.6731, 0], ["Ti", "2a", 0, 0, 0.4596], ["Si", "4c", 0.3719, 0.8719, 0.4831], ["O", "2a", 0, 0, 0.7833], ["O", "2b", 0.5, 0, 0.3673], ["O", "4c", 0.3736, 0.8736, 0.7884], ["O", "8d", 0.0772, 0.2073, 0.3518]], "relaxed_in": "r²SCAN", "starting_structure": "a measured one from the Crystallography Open Database"}, "ground_state": {"method": "r²SCAN", "program": "dft", "energy_above_hull_meV_per_atom": 0, "magnetic_order": "none"}, "notes_on_the_results": {"notes": ["Relaxing moves the nearest atoms: 4 O by between 0.51 Å inwards and 0.38 Å outwards. That counts only the distance from the site, and the whole move is up to 1.17 Å. The distances that shorten by 0.4 Å or more, to under 3.6 Å, are 1 Ba–O from 3.00 to 2.56 Å, 1 O–O from 2.72 to 1.24 Å, 3 Ba–O from 3.36 to 2.88 Å, 1 Ba–O from 4.01 to 2.97 Å, 1 Ba–O from 4.01 to 3.56 Å, 1 O–Ti from 3.78 to 3.33 Å and 6 more, which may include new bonds. One further O atom moves by 0.7 Å.", "The crystal's gap in r²SCAN is 4.39 eV, and the vacancy leaves 5.0 electrons in it, about 0.4 eV above the valence band, and 1.0 empty states in it, about 1.5 eV above the valence band, and 1.0 empty states in it, about 1.9 eV above the valence band. Further filled levels lie up to about 0.2 eV above the valence band.", "Many real oxides, nitrides and halides trap a hole on one or two anions beside a cation's vacancy, and a functional without exact exchange tends to spread it. So such a vacancy's empty levels may lie much deeper in the gap, and nothing here shows that it is a shallow acceptor.", "The vacancy is set against the supercell relaxed without it, which lies 0.02 eV under the undistorted crystal. One Ba lies 7.5 Å away, about as far as the supercell reaches, yet its bond to one O, which is 4.8 Å from the defect, goes from 2.99 to 2.88 Å. So the distortion may be that of the defect and its copies together, and a lone one's may differ. A learned potential (PET-OMat) gave DFT its first guess. It also pushed the atoms around this vacancy to look for other minima, and the lowest that it reached in that way led DFT to a higher form. Nine further starting structures for DFT had a new bond or two between the vacancy's anions, or one anion moved into the empty site. Those gave no clearly lower form. Each guess in which two O had paired was also relaxed with spin on them from its first step. That gave the lowest form. Such a search can miss a still lower form. Also relaxed: the same site from a pushed guess, 0.10 eV higher (its largest move is O's 1.29 Å, its shortest new contact is O–O at 1.38 Å and its highest filled level lies about 0.9 eV above the valence band); the same site from a starting structure with bonded anions, 0.50 eV higher (its largest move is O's 1.66 Å, its shortest new contact is O–O at 1.35 Å and its highest filled level lies about 1.1 eV above the valence band); the same site from a starting structure with an anion in the empty site, 0.69 eV higher (its largest move is O's 2.22 Å, its shortest new contact is O–O at 1.37 Å and its highest filled level lies about 1.3 eV above the valence band); the same site from a starting structure with bonded anions, 0.89 eV higher; the same site from a starting structure with bonded anions, 1.78 eV higher; the same site from a starting structure with an anion in the empty site, 1.93 eV higher; the same site from the undistorted crystal, 2.00 eV higher; the same site from a starting structure with bonded anions, 2.48 eV higher. Part of that comparison is only on the relaxation's coarser k-points."]}, "run_times": {"this_property": ["The learned potential PET-OMat, relaxations of a supercell with a vacancy (77 atoms, 1 defect position): 2.5 min on 16 vCPUs (Intel Xeon).", "r²SCAN relaxation in a fixed cell, 12 runs (77 atoms, 9 k-points): from 41 s (11 steps) to 1.9 min (17 steps) on 16 vCPUs (AMD EPYC), summing to 15 min.", "r²SCAN single point, 23 runs (77 atoms): from 25 s (9 k-points) to 60 s (9 k-points, spin-polarised) on 16 vCPUs, summing to 15 min.", "r²SCAN single point, 2 runs (26 atoms): 18 s (27 k-points) and 25 s (48 k-points) on 4 vCPUs (AMD EPYC).", "r²SCAN single point (77 atoms, 9 k-points, spin-polarised): 3.6 min on 16 vCPUs (AMD EPYC).", "r²SCAN single point, 2 runs (77 atoms, 9 k-points, spin-polarised): 19 to 22 min each on 4 vCPUs (Intel Xeon).", "r²SCAN relaxation in a fixed cell, 3 runs (9 k-points): from 93 s (78 atoms, 7 steps) to 24 min (77 atoms, spin-polarised, 11 steps) on 16 vCPUs (Intel Xeon), summing to 30 min.", "r²SCAN single point, 6 runs: from 2.4 min (77 atoms, 9 k-points, spin-polarised) to 12 min (77 atoms, 16 k-points, spin-polarised) on 4 vCPUs (Intel Xeon), summing to 36 min.", "Together these used 23 vCPU-hours.", "Its runs, timed or not, include those on the perfect crystal, but not any shared ones behind its element's energy."]}}